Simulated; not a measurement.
{"formula": "Zn4P6N12S", "space_group": "I-43m", "property": "doping limits", "method": {"name": "r²SCAN supercells of the charged native defects, at one k-point, corrected for their size, and set against HSE06's band edges", "program": "VASP 6.6.1, with our DFT code for the band edges and the permittivity, and pydefect 0.10.1 for the correction", "known_error": "Where two crystals' limits differed by 0.75 eV or more, the one with the lower value had reached the higher measured carrier density in 26 of 26 p-type pairs, mostly against three oxides, and 36 of 47 n-type ones, and in wide gaps the limits can be too hopeful by 0.7 eV or more."}, "notes": ["A limit is the Fermi level at which the first of these native defects costs nothing, and says nothing of whether a dopant dissolves or is shallow.", "The remaining notes are on the crystal's structure and ground state.", "The gap in r²SCAN is typically 20 to 30% too narrow, by our tests."], "structure": {"cell": {"a": 8.176}, "sites": [["Zn", "8c", 0.1658, 0.1658, 0.1658], ["P", "12d", 0.25, 0.5, 0], ["N", "24g", 0.1401, 0.1401, 0.41], ["S", "2a", 0, 0, 0]], "relaxed_in": "r²SCAN", "starting_structure": "a calculated one from the Materials Project"}, "values": {"host_band_gap_eV": 5.83, "p_type_limit_above_valence_band_eV": 1.02, "n_type_limit_below_conduction_band_eV": 2.48, "growth_for_these_limits": "the one that needs the least gas"}, "ground_state": {"method": "r²SCAN", "program": "our DFT code", "energy_above_hull_meV_per_atom": 0, "magnetic_order": "none"}, "notes_on_the_results": {"notes": ["The limits are from vacancies of Zn, P, N and S; interstitial Zn, P, N and S; the antisites N on Zn, S on N, S on Zn, S on P, Zn on N, Zn on S, P on Zn, N on S, Zn on P and P on S. Net charges are in brackets, with any spin. With its electrons paired, each is taken at its usual charges, or, if it has none, at growing charges of both signs, up to one that is too great for it, and beyond 4 only as far as its ions' full charges lead. Unpaired electrons are tried where one of those states has a level for them. A listed state needn't be the defect's stable one anywhere in the gap, and at a high charge may include carriers that the host traps beside it. The supercell has 92 atoms, and its images lie 11.6 Å apart. There, at one mean-value k-point, away from Γ, VASP relaxed 110 defect structures with PBEsol, and then, with r²SCAN, each defect's best at each charge that it held. A relaxation stops, often at its first step in the second functional, once it is predicted to gain under 4 meV more in the first or 8 meV in the second, and that gain is counted. One that runs out of steps may have up to 50 meV left. The size correction (after Kumagai and Oba) uses a static permittivity of 8.1.", "Aligned by the mean electrostatic potential, HSE06's valence-band top lies 0.68 eV below r²SCAN's, and its conduction-band bottom 0.34 eV above r²SCAN's, whose gap is 4.81 eV with the supercell's settings. The chemical potentials are bounded by the crystal's competing phases, calculated in our DFT code with r²SCAN at 0 K, and by N₂ at 1000 K and 1 bar, with free energies from CODATA and the NIST-JANAF tables. Any lower form of its own formula is ignored.", "p-type limit: 1.02 eV, counted from the valence-band top into the gap. With the Fermi level there, interstitial Zn (2+) costs nothing. This is with chemical potentials, counted from the elements at 0 K, of −0.99 eV for Zn, 0.00 eV for P, −0.91 eV for N and −0.97 eV for S, in equilibrium with elemental P, solid ZnS from the Materials Project and solid ZnP₂ from the Materials Project. By these energies the crystal can't form from N₂ at 1000 K and 1 bar (−1.03 eV for N), so the growth that needs the least of that gas is taken, whether or not it is the best. For p-type doping it is usually the worst.", "In that growth, with the Fermi level at the valence-band top, the formation energies, in the order in which the donors would pin it, are −2.04 eV for interstitial Zn (2+), −2.59 eV for P on Zn (3+), −1.28 eV for the S vacancy (2+), −1.21 eV for P on Zn (2+, spin 1/2), −1.44 eV for interstitial P (4+, spin 1/2), −1.37 eV for interstitial P (5+), −0.64 eV for the N vacancy (3+), −0.72 eV for Zn on S (4+), −0.25 eV for Zn on S (3+, spin 1/2), 0.12 eV for Zn on N (3+), 0.04 eV for the N vacancy (+), 0.11 eV for S on N (+), 0.45 eV for Zn on S (2+), 1.36 eV for Zn on N (2+, spin 1/2), 2.26 eV for interstitial N (3+), 2.58 eV for S on Zn (3+, spin 1/2), 2.54 eV for interstitial N (2+, spin 1/2), 1.30 eV for interstitial Zn (+, spin 1/2), 2.69 eV for S on Zn (2+), 1.63 eV for the S vacancy (+, spin 1/2), 5.10 eV for N on Zn (3+, spin 1), 4.99 eV for N on Zn (2+, spin 1/2), 2.71 eV for interstitial N (+, spin 1), 2.89 eV for Zn on S (+, spin 1/2), 2.90 eV for S on P (+), 2.92 eV for Zn on N (+), 3.55 eV for S on Zn (+, spin 1/2) and 5.75 eV for N on Zn (+). Where a defect costs more at a greater charge, by these energies it never takes that charge with the Fermi level in the gap. Interstitial Zn (2+) has 3 N at 2.12 Å, 1 S at 2.29 Å and 1 Zn at 2.56 Å.", "n-type limit: 2.48 eV, counted from the conduction-band bottom into the gap. With the Fermi level there, P on S (−) costs nothing. This is in the same growth.", "In that growth, with the Fermi level at the conduction-band bottom, the formation energies, in the order in which the acceptors would pin it, are −2.48 eV for P on S (−), −4.03 eV for the Zn vacancy (2−), −1.70 eV for Zn on P (3−), −0.08 eV for N on S (−), −0.11 eV for N on S (2−, spin 1/2), −0.09 eV for the N vacancy (3−), −0.02 eV for the N vacancy (2−, spin 1/2), −0.01 eV for N on Zn (2−, spin 1/2), 0.08 eV for N on Zn (3−), 0.12 eV for the S vacancy (3−, spin 1/2), 0.40 eV for the P vacancy (5−), 0.17 eV for the Zn vacancy (−, spin 1/2), 0.63 eV for interstitial N (3−), 0.45 eV for interstitial S (2−), 1.42 eV for the P vacancy (4−, spin 1/2), 0.36 eV for the N vacancy (−), 0.85 eV for the S vacancy (2−), 1.20 eV for Zn on P (2−, spin 1/2), 2.62 eV for Zn on S (4−), 2.10 eV for Zn on S (3−, spin 1/2), 1.84 eV for interstitial N (2−, spin 1/2), 2.83 eV for Zn on N (3−), 2.41 eV for Zn on S (2−, spin 1), 3.34 eV for Zn on N (2−, spin 1/2), 1.84 eV for interstitial N (−), 2.14 eV for interstitial S (−, spin 1/2), 2.49 eV for the S vacancy (−, spin 1/2), 3.46 eV for Zn on S (−, spin 3/2), 3.89 eV for N on Zn (−) and 4.10 eV for Zn on N (−). Where a defect costs more at a greater charge, by these energies it never takes that charge with the Fermi level in the gap. P on S (−) has 4 Zn at 2.27 Å, where S had 4 Zn at 2.35 Å.", "HSE06 often falls short in a gap this wide. DD-RSH-CAM, a hybrid whose exact exchange follows the crystal's screening in r²SCAN, puts the band edges 6.8 eV apart, by our DFT code and without spin–orbit coupling. With its edges in place of HSE06's, the same defects would give a p-type limit of 1.71 eV and an n-type limit of 2.82 eV. In our tests on four oxides and nitrides, published n-type limits lay within about 0.2 eV of DD-RSH-CAM's, and three p-type ones between the two hybrids'.", "The N vacancy (2+), N on Zn (4+), S on Zn (4+), Zn on N (5+) and Zn on N (4+) are left out, since each doesn't hold that charge here, and takes electrons from the valence band or from distant atoms. N on Zn (5−) and N on Zn (4−) are left out, since each doesn't hold that charge here, and gives electrons to the conduction band or to distant atoms. Whether a defect holds a charge was tested only in PBEsol or r²SCAN, so a state that is left out might be held with the Fermi level between r²SCAN's band edge and HSE06's."]}, "run_times": {"this_property": ["Our DFT code, r²SCAN single point (23 atoms, 32 k-points): 10 s on 4 vCPUs (AMD EPYC).", "Our DFT code, HSE06 single point with band energies (23 atoms, 3×3×3 k-mesh, bands at 4 k-points): 62 s on 16 vCPUs (AMD EPYC).", "Our DFT code, r²SCAN single point with band energies (23 atoms, 4×4×4 k-mesh, bands at 4 k-points): 13 s on 4 vCPUs (AMD EPYC).", "Our DFT code, r²SCAN DFPT Γ-point phonons, permittivity and Born charges with their ground state (23 atoms, 32 k-points, further k-points of its own for the field's response): 43 s on 16 vCPUs (AMD EPYC).", "pydefect, finite-size charge corrections, 173 runs: 2 to 3 s each on 4 vCPUs, summing to 5.9 min.", "Our DFT code, r²SCAN DFPT permittivity and Born charges with their ground state (23 atoms, 32 k-points, further k-points of its own for the field's response): 13 s on 16 vCPUs (AMD EPYC).", "Our DFT code, RPA@r²SCAN dielectric matrix at one q-point with its ground state (23 atoms, 2 k-points, 1,140 empty bands, 150 eV screening cutoff): 20 s on 16 vCPUs (AMD EPYC).", "Our DFT code, DD-RSH-CAM single point (23 atoms, 3×3×3 k-mesh): 31 s on 16 vCPUs (AMD EPYC).", "Our DFT code, DD-RSH-CAM's screened stand-in single point with band energies (23 atoms, 3×3×3 k-mesh, bands at 4 k-points): 72 s on 16 vCPUs (AMD EPYC).", "Its runs, timed or not, include those on the perfect crystal, and any on an element, but not those behind its hull of competing phases."]}}